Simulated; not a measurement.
{"formula": "YSF", "space_group": "P4/nmm", "property": "lattice thermal conductivity", "of": {"temperature_K": 600}, "method": {"name": "the phonons' Boltzmann equation with three-phonon, four-phonon and isotope scattering, and wave-like tunnelling between branches, on forces from r²SCAN", "program": "The DFT code, phono3py 4.13 and FourPhonon 1.3, with our own scripts for the force constants", "known_error": "In our test of r²SCAN near 300 K on 7 crystals with such strongly damped phonons, it was typically a factor of 1.4 from the measured value, and mostly too low."}, "notes": ["The crystal is taken as perfectly ordered, and any mixing of its elements on one kind of site, as in a solid solution, would usually lower the conductivity, and greatly if their masses differ widely.", "The conductivity is a mean over directions, for the perfect lattice as it is at 0 K, whether or not that survives to this temperature.", "The force constants were fitted to the forces in 108 randomly displaced supercells, with Born charges found by perturbation theory with r²SCAN.", "The strongest bonds set the cubic forces' share, which says little of a loosely held atom.", "The carriers' medians are weighted by the heat that each mode carries, and that of the free path needn't be the product of the other two. These medians follow whichever modes still carry the heat, so more scattering can raise them.", "Branches are counted from the lowest at each wavevector.", "The phonons' mesh has 2,025 wavevectors, and a listed mode's share of the heat is that of all its equivalent wavevectors together. The modes nearest Γ also stand for the longer waves that the mesh misses, so their shares, and those of the lowest frequencies, depend on the mesh.", "Tunnelling between branches is in the conductivity, and is left out of the shares of the heat and of the medians.", "The grains' walls are taken to scatter every phonon. The values by axis within one grain have the bulk crystal's tunnelling.", "Wavevectors q are in the reciprocal axes of the conventional cell.", "The remaining notes are on the crystal's structure and ground state.", "The gap in r²SCAN is typically 20 to 30% too narrow, by our tests."], "caution": "Some of these results are doubtful; see the notes after them.", "values": {"conductivity_W_per_m_K": 2.7, "conductivity_by_axis_W_per_m_K": {"a": 2.9, "b": 2.9, "c": 2.3}, "isotopically_pure_conductivity_W_per_m_K": 2.7, "conductivity_in_100_nm_grains_W_per_m_K": 2.4, "conductivity_by_axis_within_one_100_nm_grain_W_per_m_K": {"a": 2.5, "b": 2.5, "c": 2.0}, "frequency_below_which_heat_is_carried_in_100_nm_grains_cm-1": {"50%": 105, "90%": 255}, "percent_of_heat_by_the_lowest_three_branches_in_100_nm_grains": 62, "lattice_thermal_diffusivity_mm2_per_s": 1.1, "isochoric_heat_capacity_MJ_per_m3_K": 2.48, "heat_carriers": {"median_free_path_nm": 5.5, "median_speed_km_per_s": 3.3, "median_lifetime_ps": 1.6, "percent_of_heat_capacity_that_carries_half_the_heat": 2.1}, "frequency_below_which_heat_is_carried_cm-1": {"50%": 90, "90%": 245}, "percent_of_heat_by_frequency_cm-1": {"0 to 50": 23, "50 to 100": 31, "100 to 150": 22, "150 to 200": 7, "200 to 250": 8, "250 to 300": 6, "over 300": 3}, "percent_of_heat_by_branch": {"1": 19, "2": 21, "3": 27, "4": 8, "5": 6, "6": 1, "7 to 18": 18}, "modes_that_carry_the_most_heat": [{"branch": 3, "at": "q = (1/15, 0, 0)", "equivalent_wavevectors": 4, "frequency_cm-1": 37, "speed_km_per_s": 6.2, "lifetime_ps": 18, "percent_of_heat": 4.8}, {"branch": 3, "at": "q = (1/15, 0, 1/9)", "equivalent_wavevectors": 8, "frequency_cm-1": 50, "speed_km_per_s": 6.2, "lifetime_ps": 6.2, "percent_of_heat": 2.6}, {"branch": 3, "at": "q = (0, 0, 1/9)", "equivalent_wavevectors": 2, "frequency_cm-1": 33, "speed_km_per_s": 6.0, "lifetime_ps": 20, "percent_of_heat": 2.2}, {"branch": 1, "at": "q = (1/15, 0, 1/9)", "equivalent_wavevectors": 8, "frequency_cm-1": 26, "speed_km_per_s": 3.3, "lifetime_ps": 18, "percent_of_heat": 2.2}, {"branch": 3, "at": "q = (1/15, 1/15, 0)", "equivalent_wavevectors": 4, "frequency_cm-1": 55, "speed_km_per_s": 6.4, "lifetime_ps": 8.9, "percent_of_heat": 2.1}, {"branch": 2, "at": "q = (1/15, 0, 0)", "equivalent_wavevectors": 4, "frequency_cm-1": 24, "speed_km_per_s": 4.0, "lifetime_ps": 19, "percent_of_heat": 2.0}, {"branch": 3, "at": "q = (1/15, 1/15, 1/9)", "equivalent_wavevectors": 8, "frequency_cm-1": 64, "speed_km_per_s": 6.2, "lifetime_ps": 3.9, "percent_of_heat": 1.5}, {"branch": 2, "at": "q = (1/15, 0, 1/9)", "equivalent_wavevectors": 8, "frequency_cm-1": 30, "speed_km_per_s": 3.8, "lifetime_ps": 8.7, "percent_of_heat": 1.4}], "heat_capacity_weighted_anharmonic_linewidth_percent_of_frequency": 4.6, "cubic_forces_at_classical_thermal_displacements_percent_of_harmonic": 19, "four_phonon_percent_of_heat_carrying_phonons_scattering": 12, "tunnelling_percent_of_conductivity": 12}, "structure": {"origin_choice": 2, "cell": {"a": 3.777, "c": 6.822}, "sites": [["Y", "2c", 0.25, 0.25, 0.227], ["S", "2c", 0.25, 0.25, 0.6457], ["F", "2a", 0.75, 0.25, 0]], "relaxed_in": "r²SCAN", "starting_structure": "a calculated one from the Materials Project"}, "ground_state": {"method": "r²SCAN", "program": "dft", "energy_above_hull_meV_per_atom": 0, "magnetic_order": "none"}, "notes_on_the_results": {"notes": ["The conductivity would be 13% higher without four-phonon scattering, and 1% lower in the relaxation-time approximation.", "Our own correction for the longest sound waves, which phono3py's mesh samples poorly, gives 8% of the conductivity.", "Tunnelling isn't calculated again for the mean values without four-phonon scattering, with one isotope of each element and in grains, but is held at 0.33 W/(m K).", "By the fitted force constants, the lowest optical mode at Γ is 113 cm⁻¹, moving the atoms mostly perpendicular to c, with 91% of its kinetic energy on Y; and the lowest mode of the waves that double the cell, at Z, is 78 cm⁻¹, moving the atoms mostly perpendicular to c, with 77% of its kinetic energy on Y and 15% on F.", "At 600 K its phonons are strongly damped. Heat then also shifts their frequencies, which is left out, and can change the value by a third or more.", "A separate calculation of its harmonic spectrum, by frozen waves, found no imaginary mode at its own wavevectors.", "The remaining notes are on the crystal's structure and ground state.", "Only estimates put some other structures of this formula higher, so one may still be lower. They rest partly on a stored DFT result in the DFT code's r²SCAN, and partly on a structure that a learned potential relaxed, and DFT didn't."]}, "run_times": {"this_property": ["Drawing of randomly displaced supercells: 1 s on 4 vCPUs (AMD EPYC).", "r²SCAN single point, 104 runs: from 7 s (18 atoms, 18 k-points) to 21 s (30 atoms, 18 k-points) on 4 vCPUs (AMD EPYC), summing to 21 min.", "r²SCAN single point, 8 runs: from 5 s (18 atoms, 60 k-points) to 11 s (30 atoms, 3×3×3 k-mesh) on 16 vCPUs (AMD EPYC), summing to 65 s.", "r²SCAN DFPT permittivity and Born charges with their ground state (6 atoms, 150 k-points, further k-points of its own for the field's response): 16 s on 4 vCPUs (AMD EPYC).", "phono3py and FourPhonon, phonon Boltzmann transport with three-phonon scattering and randomly sampled four-phonon processes, after a fit of force constants to given forces (6 atoms, 2,025 three-phonon q-points): 3.5 min on 16 vCPUs (AMD EPYC).", "Together these used 2.6 vCPU-hours."]}}